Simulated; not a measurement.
{"formula": "SrAl2Sb2O7", "space_group": "R32", "property": "point defect", "of": {"defect": "Li on Sr's site"}, "method": {"name": "r²SCAN supercell at one k-point, searched from several starting structures in PBEsol, corrected for its size, and set against HSE06's band edges", "program": "VASP 6.6.1, with our DFT code for the band edges and the permittivity, and pydefect 0.10.1 for the correction", "known_error": "Twenty-four acceptors' levels were 0.26 eV from measured ones on average, and mostly too deep, and localised holes were up to 0.8 eV too deep; formation energies were 0.5 eV off for Schottky and Frenkel pairs, nearly all in halides, and a like calculation of neutral oxygen vacancies was 0.8 eV off."}, "notes": ["Charges from +1 to −1 were calculated, in a supercell of 48 atoms whose images lie 9.9 Å apart. There, at one mean-value k-point, away from Γ, VASP relaxed twelve defect structures with PBEsol, and then, with r²SCAN, the best at each charge that the defect held. A relaxation stops, often at its first step in the second functional, once it is predicted to gain under 4 meV more in the first or 8 meV in the second, and that gain is counted. One that runs out of steps may have up to 50 meV left. The size correction (after Kumagai and Oba) uses a static permittivity of 6.0 to 8.8 by axis.", "O₂ is taken as no richer than at 1000 K and 1 bar, and all else is at 0 K.", "The remaining notes are on the crystal's structure and ground state.", "The gap in r²SCAN is typically 20 to 30% too narrow, by our tests."], "caution": "Some of these results are doubtful; see the notes after them.", "values": {"host_band_gap_eV": 4.38, "stable_charges": [0, -1], "further_charges_may_be_stable": true, "transition_levels": [{"charges": "0/-1", "above_valence_band_eV": 1.24, "below_conduction_band_eV": 3.14, "kind": "hole localised at the defect"}], "formation_energy_with_fermi_level_at_valence_band_top_eV": {"0": 3.49, "-1": 4.72}, "formation_energy_with_fermi_level_in_mid_gap_eV": 2.54, "growth_for_these_energies": {"favours_the_defect": "most", "chemical_potentials_from_elements_at_0_K_eV": {"Li": -2.73, "Sr": -4.61}, "in_equilibrium_with": ["the phases into which the crystal would decompose, in its place", "solid AlSbO₃ from Alexandria", "solid SrAl₁₂O₁₉ from the Materials Project", "solid SrSb₂O₄ (structure by analogy)", "solid LiAl₅O₈ from the Materials Project", "solid Sr₂Sb₂O₇ from the Materials Project"]}, "unpaired_electrons": {"0": 1, "-1": 0}}, "structure": {"cell": {"a": 5.36, "c": 23.355}, "sites": [["Sr", "3a", 0, 0, 0], ["Al", "6c", 0, 0, 0.4263], ["Sb", "6c", 0, 0, 0.2214], ["O", "3b", 0, 0, 0.5], ["O", "18f", -0.0002, 0.613, 0.0672]], "relaxed_in": "r²SCAN", "starting_structure": "a calculated one, made by putting other elements into a structure from the Materials Project or the Crystallography Open Database and relaxing it with the learned potential PET-OMat"}, "ground_state": {"method": "r²SCAN", "program": "our DFT code", "energy_above_hull_meV_per_atom": 25, "magnetic_order": "none"}, "notes_on_the_results": {"notes": ["Aligned by the mean electrostatic potential, HSE06's valence-band top lies 0.45 eV below r²SCAN's, and its conduction-band bottom 0.22 eV above r²SCAN's, whose gap is 3.71 eV with the supercell's settings. These values leave out spin–orbit coupling, which hardly changes the ground state's gap. Unless it is said below, a deep level stays put while those edges move, so its depth changes by that edge's shift.", "At the level (0/−1) the hole is localised on and around one Sb (one with 3 O neighbours). Its energy is taken from the orbital that it empties, in the distorted cell with that orbital filled, since r²SCAN would spread it out, and moves with the valence-band top from r²SCAN to HSE06. In our tests holes that spread this far over their neighbours came out 0.2 to 0.3 eV too deep in a cell of the usual size. It isn't known whether the defect can turn positive, since no starting structure put a second hole into the first one's distortion.", "At a charge of −1, it has 4 O at 2.25 to 2.40 Å, where Sr had 6 O at 2.60 Å (of which 2 O are now 3.29 to 3.41 Å away), and lies 0.7 Å off the site. At a charge of 0 the defect has the localised hole. 34% of its orbital is on one Sb, with 52% in all on three O nearby. The Sb's 3 bonds to O, of 1.97 Å, shorten by 0.06 Å. The Sb moves 0.20 Å relative to those neighbours. Farther out, one Li at 3.61 Å moves most, by 1.28 Å.", "These energies put the crystal 25 meV per atom above its competing phases of other formulas, which is within the functional's error, so it is taken as level with them, which narrows the chemical potentials' range or fixes them.", "The following capture's numbers are only for information, and aren't settled, since the carrier is loosely trapped, and in GaN such a one's emission came out 0.8 eV too low. At a charge of 0 the defect can capture an electron from the conduction-band bottom, which frees 3.14 eV. The atoms then move, by 7.0 amu^½ Å in mass-weighted distance, and give 0.88 eV to phonons, so the emission peaks at 2.26 eV. Of that relaxation, 0.31 eV is the correction for the cell's size, mostly for the ions' polarisation beyond it. The motion and its forces are only those within the cell. By the forces that set off that motion, the phonons' mean energy is 62 meV, and so the Huang–Rhys factor is 14. That makes the band 0.55 eV wide at half its height in the cold, and 0.60 eV at 300 K. The two states' parabolas cross 1.5 eV up, which is the classical barrier to capture without light. Any error in HSE06's gap passes into these energies.", "These further numbers aren't settled. A state at a charge of +1 isn't counted, since this method can't put a further, loosely held hole on the same footing as the trapped first one. If it is counted, then by r²SCAN's own states, at +1, 0 and −1, without the trapped one, (+1/−1) lies 0.27 eV above the valence-band top. A carrier in a wide orbital is counted from its band edge there, and moves with it from r²SCAN to HSE06. The energy of so spread a hole depends on the cell. At its one k-point, the perfect crystal's highest filled level lies 0.10 eV below the valence-band top.", "By this method a hole also traps itself in the perfect crystal, by 0.55 eV, so no more than the rest of its depth binds it to the defect.", "Only the nearest neighbours are listed, so longer bonds may be left out. HSE06 often makes so wide a gap too narrow, by a few tenths of an eV or, in the widest, by over 2 eV, so levels may lie further from one edge or both than is given, and one just inside the true gap may be missed. The edges' error also passes into the formation energies of charged states, and of those with a shallow or localised carrier."]}, "run_times": {"this_property": ["Our DFT code, r²SCAN single point (12 atoms, 49 k-points): 4 s on 4 vCPUs (AMD EPYC).", "Our DFT code, HSE06 single point (12 atoms, 36 k-points): 21 s on 16 vCPUs (AMD EPYC).", "Our DFT code, r²SCAN single point with band energies (12 atoms, 108 k-points, bands at 4 k-points): 11 s on 4 vCPUs (AMD EPYC).", "Our DFT code, r²SCAN DFPT Γ-point phonons, permittivity and Born charges with their ground state (12 atoms, 49 k-points, further k-points of its own for the field's response): 29 s on 16 vCPUs (AMD EPYC).", "pydefect, finite-size charge corrections, 22 runs: 2 to 3 s each on 4 vCPUs (Intel Xeon), summing to 45 s.", "Its runs, timed or not, include those on the perfect crystal, and any on an element, but not those behind its hull of competing phases."]}}